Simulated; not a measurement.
{"formula": "AcAgS2", "space_group": "P-42_1m", "property": "spin–orbit splittings at the band edges", "method": {"name": "r²SCAN with spin–orbit coupling", "program": "dft", "known_error": "In our tests on 11 semiconductors with no atom heavier than tellurium, r²SCAN's split-off energies were typically 5% under the measured ones (in Carrier and Wei, arXiv:cond-mat/0403409), while its gaps are usually too narrow, and its spin splittings have had only one test against measurement (Sakano et al., arXiv:1205.3005)."}, "notes": ["The bands, and so the gap, were made self-consistent with spin–orbit coupling, with no atom moved.", "The remaining notes are on the crystal's structure and ground state.", "r²SCAN+rVV10 puts Cu's and Ag's filled d levels too high, so such a compound's gap is typically 0.6 to 1.1 eV too narrow, and can close."], "values": {"r²SCAN_gap_without_the_coupling_eV": 1.67, "r²SCAN_gap_with_the_coupling_eV": 1.67, "valence_top_at": "Γ", "conduction_bottom_at": "Γ", "valence_spin_splitting_meV": 0, "valence_spin_splitting_coefficient_α_eV_Å": "under 0.05", "conduction_spin_splitting_meV": 0, "conduction_spin_splitting_coefficient_α_eV_Å": 0.07}, "structure": {"cell": {"a": 6.851, "c": 4.558}, "sites": [["Ag", "2a", 0, 0, 0], ["Ac", "2c", 0, 0.5, 0.2918], ["S", "4e", 0.1993, 0.6993, 0.7876]], "relaxed_in": "r²SCAN+rVV10", "starting_structure": "a calculated one, made by putting other elements into a structure from the Materials Project or the Crystallography Open Database and relaxing it with the learned potential PET-OMat"}, "ground_state": {"method": "r²SCAN+rVV10", "program": "dft", "energy_above_hull_meV_per_atom": 94, "magnetic_order": "none"}, "notes_on_the_results": {"notes": ["Without the coupling, neither edge is a threefold level that lies clear of the other bands, so no split-off energy is given.", "Spins at the valence edge: the band's two branches lie within 1 meV of each other. Near Γ they have no splitting that is linear in k, or one with a coefficient under 0.05 eV Å.", "Spins at the conduction edge: the band's two branches lie within 1 meV of each other. Near Γ they part by 2αk, with a linear coefficient α of 0.07 eV Å across [0 0 1] and next to nothing along it. The spins turn the opposite way to k as k goes round the point, in Dresselhaus's pattern. Their component along any one axis makes up at most 50% of their squared length, with each direction of k weighted by its splitting squared. Rashba's pattern makes up 0% of the spins' squared length, with the same weights.", "The remaining notes are on the crystal's structure and ground state.", "The crystal lies 94 meV per atom above another structure of this formula, one from Alexandria in space group P2_1/c."]}, "run_times": {"this_property": ["r²SCAN single point, 2 runs (8 atoms): 12 s (48 k-points) and 24 s (180 k-points) on 4 vCPUs (Intel Xeon).", "r²SCAN single point with band energies, 2 runs (8 atoms, 48 k-points): 14 s (bands at 3 k-points) and 37 s (bands at 54 k-points) on 4 vCPUs (Intel Xeon).", "r²SCAN+SOC single point with band energies (8 atoms, 48 k-points, with a search for the band edges over many further k-points): 2.1 min on 16 vCPUs (Intel Xeon).", "Together these used 40 vCPU-minutes."]}}